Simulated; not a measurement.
{"series": "Ions by the loss of OH from NbO(OH)ₙ, in the gas", "what_changes": "the number of OH ligands, n", "about": "These values are gathered from the members' own records, and the series may have further members that aren't given here. A pair of members is compared in the methods that have both. The methods disagree on it if two put it in opposite orders, each by more than any stated margin, and it's otherwise too close to tell if one is within that margin. Signs are counted likewise. A percentage is null where the mean size is within the margin. Agreement between methods doesn't show that they're right.", "quantities": [{"quantity": "the threshold at 0 K of dissociative attachment, with the electron on what is lost, in eV", "methods_and_checks": ["A threshold is the least energy that an electron has to bring for the parts at rest, with no barrier or resonance calculated, and a negative one means that the step gives out energy. Single points in PySCF, in a triple-zeta basis with diffuse functions (quadruple zeta for CCSD(T)), on ωB97X-D3(BJ) structures, with a shared spin–orbit shift and, unless the value is vertical, zero-point energy. A member may never have been made. Each ion has the lowest form that any start reached. Other isomers weren't searched for, and may lie lower. Thresholds of attachment aren't checked against measurements."], "members": [{"member": "e⁻ + NbO(OH) → NbO + OH⁻", "ωB97M-V": 3.0, "PBE0-D3(BJ)": 2.92, "r²SCAN-D4": 3.02, "B2GP-PLYP-D3(BJ)": 2.95, "CCSD(T)": 2.89}, {"member": "e⁻ + NbO(OH)2 → NbO(OH) + OH⁻", "ωB97M-V": 3.63, "PBE0-D3(BJ)": 3.62, "r²SCAN-D4": 3.65, "B2GP-PLYP-D3(BJ)": 3.64, "CCSD(T)": 3.65}, {"member": "e⁻ + NbO(OH)3 → NbO(OH)2 + OH⁻", "ωB97M-V": 3.36, "PBE0-D3(BJ)": 3.43, "r²SCAN-D4": 3.47, "B2GP-PLYP-D3(BJ)": 3.4, "CCSD(T)": 3.34}], "agreement": {"margin": 0.05, "all methods": {"on_each_member's_sign": {"agree": 3, "disagree": 0}, "on_each_pair's_order": {"agree": 3, "disagree": 0}}, "PBE0-D3(BJ) against ωB97M-V": {"on_each_member's_sign": {"agree": 3, "disagree": 0}, "on_each_pair's_order": {"agree": 3, "disagree": 0}, "mean_difference": -0.00667, "mean_absolute_difference_as_percent_of_the_mean_size": 1.6, "mean_absolute_difference_in_changes_between_members_as_percent_of_their_mean_size": 23.8}, "r²SCAN-D4 against ωB97M-V": {"on_each_member's_sign": {"agree": 3, "disagree": 0}, "on_each_pair's_order": {"agree": 3, "disagree": 0}, "mean_difference": 0.05, "mean_absolute_difference_as_percent_of_the_mean_size": 1.5, "mean_absolute_difference_in_changes_between_members_as_percent_of_their_mean_size": 14.3}, "B2GP-PLYP-D3(BJ) against ωB97M-V": {"on_each_member's_sign": {"agree": 3, "disagree": 0}, "on_each_pair's_order": {"agree": 3, "disagree": 0}, "mean_difference": 0.0, "mean_absolute_difference_as_percent_of_the_mean_size": 1.0, "mean_absolute_difference_in_changes_between_members_as_percent_of_their_mean_size": 14.3}, "CCSD(T) against ωB97M-V": {"on_each_member's_sign": {"agree": 3, "disagree": 0}, "on_each_pair's_order": {"agree": 3, "disagree": 0}, "mean_difference": -0.0367, "mean_absolute_difference_as_percent_of_the_mean_size": 1.5, "mean_absolute_difference_in_changes_between_members_as_percent_of_their_mean_size": 20.6}}}, {"quantity": "the threshold at 0 K of dissociative ionisation, in eV", "methods_and_checks": ["A threshold is the least energy that an electron has to bring for the parts at rest, with no barrier or resonance calculated, and a negative one means that the step gives out energy. Single points in PySCF, in a triple-zeta basis with diffuse functions (quadruple zeta for CCSD(T)), on ωB97X-D3(BJ) structures, with a shared spin–orbit shift and, unless the value is vertical, zero-point energy. A member may never have been made. Each ion has the lowest form that any start reached. Other isomers weren't searched for, and may lie lower. The check that follows covers only the members that are marked as within it. On 16 measured thresholds of dissociative ionisation (of halomethanes, three hydrides and three carbonyls), ωB97M-V is off by a mean of 0.25 eV (2.1%), which passes the limit of 3% that was set beforehand, as do its trends."], "members": [{"member": "e⁻ + NbO(OH) → NbO⁺ + OH + 2 e⁻", "ωB97M-V": 11.68, "PBE0-D3(BJ)": 11.76, "r²SCAN-D4": 12.11, "B2GP-PLYP-D3(BJ)": 11.79, "CCSD(T)": 11.85}, {"member": "e⁻ + NbO(OH)2 → NbO(OH)⁺ + OH + 2 e⁻", "ωB97M-V": 12.63, "PBE0-D3(BJ)": 12.54, "r²SCAN-D4": 12.59, "B2GP-PLYP-D3(BJ)": 12.59, "CCSD(T)": 12.69}, {"member": "e⁻ + NbO(OH)3 → NbO(OH)2⁺ + OH + 2 e⁻", "ωB97M-V": 12.73, "PBE0-D3(BJ)": 12.62, "r²SCAN-D4": 12.64, "B2GP-PLYP-D3(BJ)": 12.68, "CCSD(T)": 12.78}], "agreement": {"margin": 0.05, "all methods": {"on_each_member's_sign": {"agree": 3, "disagree": 0}, "on_each_pair's_order": {"agree": 2, "disagree": 0, "too_close_to_tell": 1}}, "PBE0-D3(BJ) against ωB97M-V": {"on_each_member's_sign": {"agree": 3, "disagree": 0}, "on_each_pair's_order": {"agree": 3, "disagree": 0}, "mean_difference": -0.04, "mean_absolute_difference_as_percent_of_the_mean_size": 0.8, "mean_absolute_difference_in_changes_between_members_as_percent_of_their_mean_size": 18.1}, "r²SCAN-D4 against ωB97M-V": {"on_each_member's_sign": {"agree": 3, "disagree": 0}, "on_each_pair's_order": {"agree": 2, "disagree": 0, "too_close_to_tell": 1}, "mean_difference": 0.1, "mean_absolute_difference_as_percent_of_the_mean_size": 1.5, "mean_absolute_difference_in_changes_between_members_as_percent_of_their_mean_size": 49.5}, "B2GP-PLYP-D3(BJ) against ωB97M-V": {"on_each_member's_sign": {"agree": 3, "disagree": 0}, "on_each_pair's_order": {"agree": 3, "disagree": 0}, "mean_difference": 0.00667, "mean_absolute_difference_as_percent_of_the_mean_size": 0.5, "mean_absolute_difference_in_changes_between_members_as_percent_of_their_mean_size": 15.2}, "CCSD(T) against ωB97M-V": {"on_each_member's_sign": {"agree": 3, "disagree": 0}, "on_each_pair's_order": {"agree": 3, "disagree": 0}, "mean_difference": 0.0933, "mean_absolute_difference_as_percent_of_the_mean_size": 0.8, "mean_absolute_difference_in_changes_between_members_as_percent_of_their_mean_size": 11.4}}}, {"quantity": "the threshold at 0 K of dissociative attachment, with the electron on what remains, in eV", "methods_and_checks": ["A threshold is the least energy that an electron has to bring for the parts at rest, with no barrier or resonance calculated, and a negative one means that the step gives out energy. Single points in PySCF, in a triple-zeta basis with diffuse functions (quadruple zeta for CCSD(T)), on ωB97X-D3(BJ) structures, with a shared spin–orbit shift and, unless the value is vertical, zero-point energy. A member may never have been made. Each ion has the lowest form that any start reached. Other isomers weren't searched for, and may lie lower. Thresholds of attachment aren't checked against measurements."], "members": [{"member": "e⁻ + NbO(OH) → NbO⁻ + OH", "note": "In the reference determinant of B2GP-PLYP-D3(BJ), NbO⁻ is a mixture of spins (⟨S²⟩ is 2.24, against 2.00 for a pure triplet), which makes B2GP-PLYP-D3(BJ) less sure.", "ωB97M-V": 3.55, "PBE0-D3(BJ)": 3.57, "r²SCAN-D4": 3.77, "B2GP-PLYP-D3(BJ)": 3.66, "CCSD(T)": 3.41}, {"member": "e⁻ + NbO(OH)2 → NbO(OH)⁻ + OH", "note": "The doublet of NbO(OH)⁻ lies too close to its quartet to be sure of its spin.", "ωB97M-V": 4.27, "PBE0-D3(BJ)": 4.1, "r²SCAN-D4": 4.21, "B2GP-PLYP-D3(BJ)": 4.39, "CCSD(T)": 4.3}, {"member": "e⁻ + NbO(OH)3 → NbO(OH)2⁻ + OH", "ωB97M-V": 4.1, "PBE0-D3(BJ)": 4.18, "r²SCAN-D4": 4.3, "B2GP-PLYP-D3(BJ)": 4.19, "CCSD(T)": 4.07}], "agreement": {"margin": 0.05, "all methods": {"on_each_member's_sign": {"agree": 3, "disagree": 0}, "on_each_pair's_order": {"agree": 2, "disagree": 1}}, "PBE0-D3(BJ) against ωB97M-V": {"on_each_member's_sign": {"agree": 3, "disagree": 0}, "on_each_pair's_order": {"agree": 2, "disagree": 1}, "mean_difference": -0.0233, "mean_absolute_difference_as_percent_of_the_mean_size": 2.3, "mean_absolute_difference_in_changes_between_members_as_percent_of_their_mean_size": 34.7}, "r²SCAN-D4 against ωB97M-V": {"on_each_member's_sign": {"agree": 3, "disagree": 0}, "on_each_pair's_order": {"agree": 2, "disagree": 1}, "mean_difference": 0.12, "mean_absolute_difference_as_percent_of_the_mean_size": 4.0, "mean_absolute_difference_in_changes_between_members_as_percent_of_their_mean_size": 38.9}, "B2GP-PLYP-D3(BJ) against ωB97M-V": {"on_each_member's_sign": {"agree": 3, "disagree": 0}, "on_each_pair's_order": {"agree": 3, "disagree": 0}, "mean_difference": 0.107, "mean_absolute_difference_as_percent_of_the_mean_size": 2.7, "mean_absolute_difference_in_changes_between_members_as_percent_of_their_mean_size": 4.2}, "CCSD(T) against ωB97M-V": {"on_each_member's_sign": {"agree": 3, "disagree": 0}, "on_each_pair's_order": {"agree": 3, "disagree": 0}, "mean_difference": -0.0467, "mean_absolute_difference_as_percent_of_the_mean_size": 1.7, "mean_absolute_difference_in_changes_between_members_as_percent_of_their_mean_size": 23.6}}}]}